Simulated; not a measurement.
{"formula": "Cr5Fe", "space_group": "Cmmm", "property": "magnetic moments under pressure", "method": {"name": "r²SCAN, from cells of slightly less and more volume with the shape and atoms relaxed, at 0 K", "program": "dft", "known_error": "In our tests of r²SCAN on three strongly magnetic metals, the net moment's fall with pressure was within 12% of the measured one in two of them, but three times too small in YFe₂, and in 29 crystals whose d ln m/d ln V was 1 or more, another meta-GGA found no magnetic order in half, and typically differed by a factor of two in the rest."}, "notes": ["r²SCAN can give V, Cr or Mn moments that are too large, or that the real metal lacks, and may then make it far too soft. In one test, on ten metals in which a third or more of the atoms were of those elements and had at least 1 μB, three bulk moduli were 24 to 43% below the measured ones, and the rest within 18%.", "The remaining notes are on the crystal's structure and ground state.", "r²SCAN puts the magnetic metals Cr, Fe and Co too low in energy beside many of their compounds, so one that has been made can seem unstable, most of all where that element is among its competing phases.", "A non-collinear magnetic order, of which none was calculated, may be lower.", "r²SCAN can give a metal moments that are too large, or that the real one lacks, and can choose the wrong order."], "values": {"log_moment_slope_with_log_volume": 1.81, "hydrostatic_bulk_modulus_GPa": 120}, "structure": {"cell": {"a": 4.124, "b": 12.355, "c": 2.946}, "sites": [["Cr", "2a", 0, 0, 0], ["Cr", "4i", 0, 0.335, 0], ["Cr", "4j", 0, 0.1643, 0.5], ["Fe", "2c", 0.5, 0, 0.5]], "relaxed_in": "r²SCAN", "starting_structure": "a calculated one from the Alexandria database"}, "ground_state": {"method": "r²SCAN", "program": "dft", "energy_above_hull_meV_per_atom": 144, "magnetic_order": "ferrimagnetic"}, "notes_on_the_results": {"notes": ["With 2% less and more volume (steps of 0.02 in ln V), and the shape and atoms relaxed, in the same magnetic order, the pressure changes by +2.49 and −2.30 GPa, which is a bulk modulus of 120 GPa. Each 1% of volume changes a by 0.33%, b by 0.33% and c by 0.34%.", "The integral of the spin density's size, which is 2.38 μB per atom, changes by −3.72% when squeezed and by +3.51% when stretched, so d ln m/d ln V is 1.81. The net moment changes by +0.003 and −0.002 μB per formula unit."]}, "run_times": {"this_property": ["r²SCAN relaxation in a fixed cell, 6 runs (6 atoms, 1,188 k-points, spin-polarised): from 11 s (2 steps) to 27 s (1 step) on 16 vCPUs, summing to 2.1 min."]}}